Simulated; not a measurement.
{"series": "Ru(dmpd)2* + O* → Ru(CH3C(CH2)CHC(CH2)CH2)(dmpd)* + OH* (dmpd is 2,4-dimethylpentadienyl, C7H11) on Ru(10-15)", "what_changes": "the layer that covers the face", "about": "These values are gathered from the members' own records, and the series may have further members that aren't given here. A pair of members is compared in the methods that have both. The methods disagree on it if two put it in opposite orders, each by more than any stated margin, and it's otherwise too close to tell if one is within that margin. Signs are counted likewise. A percentage is null where the mean size is within the margin. Agreement between methods doesn't show that they're right.", "quantities": [{"quantity": "the top above the reactants, in eV", "methods_and_checks": ["Plane-wave PAW DFT. rev-vdW-DF2 made the structures and vibrations, from starts that learned potentials proposed, and r²SCAN+rVV10, optB88-vdW and RPBE are single points on those structures. optB88-vdW is close kin to rev-vdW-DF2, so their agreement shows little. RPBE has no dispersion, so it binds large fragments too weakly, to the slab and to each other. A star marks what is adsorbed. Energies are electronic, with no zero-point energy unless they say so. PET-MAD ran with D3 dispersion. A covered cell keeps its whole layer, and no barrier to getting through that is counted. Against 15 barriers of small molecules on Ru, Rh, Ir and NiAl, derived from measurements (three are those of functionals that match molecular beams, one of them RPBE), the mean absolute error was 0.41 eV (46% of the mean size) in rev-vdW-DF2, 0.50 (55%) in r²SCAN+rVV10, 0.35 (39%) in optB88-vdW and 0.16 (18%) in RPBE. On average rev-vdW-DF2 put the 7 from the gas 0.56 eV (77%) too low, the 5 splittings on the surface 0.29 eV (31%) too low and the 3 recombinations 0.28 eV (22%) too high. In rev-vdW-DF2, 29 differences between them of over 0.2 eV (0.87 on average) were 58% off, and 86% had the right sign. So rev-vdW-DF2 missed our pass mark (0.2 eV and 25%, with differences under 50% off and 85% right in sign). RPBE met it. Trends between faces are barely tested. No measured case had a halogen, a precursor or a large ligand, or was on Mo or a silicide. That check is of clean faces. Among spectators only two values were checked, water's binding among O on Ru and CO's barrier to burning among O on Rh (with 0.44 of a layer, against the measured 0.5), and the mean absolute error was 0.18 eV (20% of the mean size) in rev-vdW-DF2, 0.33 (37%) in r²SCAN+rVV10, 0.18 (21%) in optB88-vdW and 0.27 (30%) in RPBE. These are too few for a pass."], "members": [{"member": "none", "rev-vdW-DF2": 2.24, "r²SCAN+rVV10": 2.35, "optB88-vdW": 2.25, "RPBE": 2.39}, {"member": "O*, 10 in the cell, or 5.9 a nm²", "note": "Its own record lists doubts. ", "rev-vdW-DF2": 1.36, "r²SCAN+rVV10": 1.41, "optB88-vdW": 1.35, "RPBE": 1.12}], "agreement": {"margin": 0.05, "all methods but RPBE": {"on_each_member's_sign": {"agree": 2, "disagree": 0}, "on_each_pair's_order": {"agree": 1, "disagree": 0}}, "all methods": {"on_each_member's_sign": {"agree": 2, "disagree": 0}, "on_each_pair's_order": {"agree": 1, "disagree": 0}}, "r²SCAN+rVV10 against rev-vdW-DF2": {"on_each_member's_sign": {"agree": 2, "disagree": 0}, "on_each_pair's_order": {"agree": 1, "disagree": 0}, "mean_difference": 0.08, "mean_absolute_difference_as_percent_of_the_mean_size": 4.4, "mean_absolute_difference_in_changes_between_members_as_percent_of_their_mean_size": 6.8}, "optB88-vdW against rev-vdW-DF2": {"on_each_member's_sign": {"agree": 2, "disagree": 0}, "on_each_pair's_order": {"agree": 1, "disagree": 0}, "mean_difference": 0.0, "mean_absolute_difference_as_percent_of_the_mean_size": 0.6, "mean_absolute_difference_in_changes_between_members_as_percent_of_their_mean_size": 2.3}, "RPBE against rev-vdW-DF2": {"on_each_member's_sign": {"agree": 2, "disagree": 0}, "on_each_pair's_order": {"agree": 1, "disagree": 0}, "mean_difference": -0.045, "mean_absolute_difference_as_percent_of_the_mean_size": 10.8, "mean_absolute_difference_in_changes_between_members_as_percent_of_their_mean_size": 44.3}}}]}